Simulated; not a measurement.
{"formula": "Ca2NiSbO6", "space_group": "P-1", "property": "magnetic ground state among collinear orders", "method": {"name": "r²SCAN+U (U = 2.4 eV on Ni)", "program": "dft", "known_error": "On oxides and halides with a U in our tests, it told rightly whether a magnet has a net moment or is an antiferromagnet in 158 of 184, missed measured ordered moments by 0.3 μB on average, and gave an order to 10 of 11 that really have none. Its competing phases and elements may have used any of our builds. Put on one zero, their energies agreed within 0.13 meV per atom in nine of ten, but about one magnetic run in fifty ended in another state."}, "notes": ["The moments are spins alone, and a site's is that within a sphere whose radius is about 0.4 of its atom's shortest bond.", "A label such as Ni2 counts that element's sites, in the structure's order.", "The values with spin–orbit coupling rest on a further run, with no atom moved and the spins started along c. All the others leave it out.", "In our tests on oxides, the gap in r²SCAN with a U missed measured ones by 0.5 eV on average, and was about as often too wide as too narrow.", "With a U, an order of the d orbitals can distort a crystal far more than it really does."], "caution": "Some of these results are doubtful; see the notes after them.", "structure": {"cell": {"a": 5.45, "b": 5.572, "c": 7.517, "alpha": 89.47, "beta": 89.76, "gamma": 86.6}, "sites": [["Ca", "2i", 0.0056, 0.5525, 0.2494], ["Ca", "2i", 0.4858, 0.0509, 0.2495], ["Ni", "1a", 0, 0, 0], ["Ni", "1h", 0.5, 0.5, 0.5], ["Sb", "1b", 0, 0, 0.5], ["Sb", "1e", 0.5, 0.5, 0], ["O", "2i", 0.0917, 0.0275, 0.7556], ["O", "2i", 0.1917, 0.28, 0.4539], ["O", "2i", 0.2156, 0.308, 0.0426], ["O", "2i", 0.2947, 0.8025, 0.0463], ["O", "2i", 0.3033, 0.7903, 0.45], ["O", "2i", 0.408, 0.5323, 0.7438]], "relaxed_in": "r²SCAN+U (U = 2.4 eV on Ni)", "starting_structure": "a calculated one from the Alexandria database"}, "values": {"magnetic_order": "ferromagnetic", "kind_of_order_is_decided_in_this_method": false, "net_moment_μB_per_formula_unit": 1.0, "magnetisation_T": 0.1, "site_moments_μB": {"Ni2": 1.09, "Ni1": 1.1, "O5": -0.05, "O4": -0.05, "O6": -0.05, "O1": -0.05}, "with_spin_orbit": {"sizes_of_spin_moments_μB": {"Ni": 1.09}, "net_spin_moment_μB_per_formula_unit": 1.0}, "without_it_on_the_same_k_points": {"sizes_of_spin_moments_μB": {"Ni": 1.1}, "net_spin_moment_μB_per_formula_unit": 1.0}, "list_of_orders_from_another_structure_or_filling": [{"order": "spins opposed in half of the Ni–Ni pairs at 5.39 Å, 2/3 at 5.42 Å and all at 5.59 Å", "energy_meV_per_magnetic_atom": -2.8}, {"order": "parallel spins", "energy_meV_per_magnetic_atom": 0}, {"order": "spins opposed in half of the Ni–Ni pairs at 5.39 Å, 1/3 at 5.42 Å and all at 5.59 Å", "energy_meV_per_magnetic_atom": 1.3}, {"order": "spins opposed in all of the Ni–Ni pairs at 5.39 Å, 1/3 at 5.42 Å and none at 5.59 Å", "energy_meV_per_magnetic_atom": 2.4}]}, "ground_state": {"method": "r²SCAN+U", "program": "dft", "energy_above_hull_meV_per_atom": 44}, "notes_on_the_results": {"notes": ["By their coarse meshes of k-points, the list's energies can be several meV off.", "The runs in the list of orders had another structure, spin state or filling of the orbitals than the ground state, so their energies don't measure the coupling of its spins.", "The crystal's relaxation began in space group P2_1/c with 20 atoms in the primitive cell, and didn't keep that symmetry.", "The magnetic order is undecided, since the lowest states are too close to rank with confidence. One of them has opposed spins and no net moment, and the values are for another.", "This is the lowest state found from nine collinear starts. The list's distances and energies, per Ni, are from rougher runs with fewer k-points, on the structure to which parallel spins first relaxed. With the two compared states relaxed and with the full k-points, the best other state (spins opposed in all of the pairs at 5.39 Å, 2/3 at 5.42 Å and none at 5.59 Å) lies 0.8 meV per Ni higher. The gap depends on the order: in r²SCAN+U and on the same k-points, another state, with opposed spins and no net moment, has a gap that is 0.17 eV wider. The list leaves out further states, from +2.7 up.", "Parallel spins gain 57 meV per Ni by a distortion that changes the crystal's symmetry, to which an opposed order led, and the comparison allows for that.", "The electrons with a U may settle in several states, and this is the lowest that a search found in this cell. The orbitals with a U have less symmetry than the starting structure, and the atoms were free to follow. A run that starts from free atoms' orbitals, with high parallel spins, ends instead in another insulating state with moments of 2.0 μB. That lies 23 meV per atom above the lowest state that a search of the orbitals finds, with both on a starting guess that a learned potential had relaxed and DFT hadn't."]}}